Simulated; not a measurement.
{"formula": "Y2FeRu5B2", "space_group": "P4/mbm", "property": "plasma frequency and Fermi velocity", "method": {"name": "r²SCAN", "program": "The DFT code and BoltzTraP2 26.3.1", "known_error": "In our tests on 28 metals, its plasma frequencies missed the measured ones by 13% in the median and were mostly too high, most of all in the magnets Fe and FeSn, at 1.7 and 2.6 times the measured."}, "notes": ["BoltzTraP2 interpolated the bands from 2051 irreducible k-points. The sums over the Fermi surface are at 300 K, without spin–orbit coupling. The plasma frequency is Drude's, unscreened. All electrons are taken to have one mean free path λ, which isn't calculated. Correlations that make electrons heavier are left out.", "These are the figures of the magnetic order that is given, and can change much with that order.", "The remaining notes are on the crystal's structure and ground state.", "r²SCAN puts the magnetic metals Cr, Fe and Co too low in energy beside many of their compounds, so one that has been made can seem unstable, most of all where that element is among its competing phases.", "r²SCAN can give a metal moments that are too large, or that the real one lacks, and can choose the wrong order."], "caution": "The crystal's structure or ground state is in some doubt; see the notes after the results.", "values": {"plasma_frequency_eV": 3.21, "rms_fermi_velocity_1e5_m_per_s": 2.74, "resistivity_times_mean_free_path_1e-16_ohm_m2": 15.5, "lowest_plasma_frequency_eV": 1.94, "highest_plasma_frequency_eV": 4.83, "resistivity_times_mean_free_path_along_best_axis_1e-16_ohm_m2": 7.97, "resistivity_times_mean_free_path_along_worst_axis_1e-16_ohm_m2": 29.6}, "structure": {"cell": {"a": 9.476, "c": 3.087}, "sites": [["Y", "4g", 0.1756, 0.6756, 0], ["Fe", "2a", 0, 0, 0], ["Ru", "2c", 0, 0.5, 0.5], ["Ru", "8j", 0.0692, 0.2152, 0.5], ["B", "4g", 0.3768, 0.8768, 0]], "relaxed_in": "r²SCAN", "starting_structure": "a calculated one from the Alexandria database"}, "ground_state": {"method": "r²SCAN", "program": "dft", "energy_above_hull_meV_per_atom": 33, "magnetic_order": "antiferromagnetic"}, "notes_on_the_results": {"notes": ["The plasma frequency is 1.94 eV in the ab plane and 4.83 along c, with a root mean square of 3.21. On their own k-mesh, these sums have 0.73 states per eV and atom at the Fermi level.", "The resistivity times λ is 29.6 × 10⁻¹⁶ Ω m² in the ab plane and 7.97 along c, with a harmonic mean of 15.5.", "The remaining notes are on the crystal's structure and ground state.", "A non-collinear magnetic order, of which none was calculated, is likely to be lower."]}, "run_times": {"this_property": ["r²SCAN single point with band energies, 16 runs (20 atoms, 324 k-points, spin-polarised): from 45 s (bands at 46 k-points) to 3.0 min (bands at 252 k-points) on 16 vCPUs (Intel Xeon), summing to 30 min.", "BoltzTraP2, band interpolation and Boltzmann transport, 5 runs (20 atoms, 28 bands): from 6 s (105 irreducible k-points) to 32 s (2,051 irreducible k-points) on 4 vCPUs (Intel Xeon), summing to 64 s.", "Together these used 8.0 vCPU-hours."]}}